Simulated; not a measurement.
{"formula": "Ba3Hf2S7", "space_group": "I4/mmm", "property": "relaxed structure and formation energy", "method": {"name": "r²SCAN+rVV10", "program": "dft", "known_error": "On compounds with a large volume per atom in our tests, it missed measured formation enthalpies by 0.06 eV per atom and volumes by 1.7% on average. Its competing phases and elements may have used one too. Put on one zero, their energies agreed within 0.13 meV per atom in nine of ten, but about one magnetic run in fifty ended in another state."}, "notes": ["A learned potential took the relaxation's first steps, and DFT finished it. No distortion of lower symmetry was looked for, except any that an order of spins or orbitals brings, so the crystal may be unstable against one.", "The values with spin–orbit coupling rest on a further run, with no atom moved. All the others leave it out.", "The hull is built from a list of measured and predicted phases of these elements, in the same method. Most of those were relaxed by a learned potential and then loosely by DFT, which in a few left the potential's cell as it was.", "In our tests the cohesive energies of 22 transition metals missed by 0.4 eV per atom on average, and a compound carries its elements' errors in proportion.", "A label such as Ba1 counts that element's sites, in the structure's order.", "The formation energy is relative to bcc Ba, hcp Hf and orthorhombic S₈.", "Our list of phases has no other structure of this formula, so none was compared."], "caution": "Some of these results are doubtful; see the notes after them.", "values": {"formation_energy_eV_per_atom": -2.216, "energy_above_hull_meV_per_atom": 5, "cohesive_energy_eV_per_atom": 5.68, "band_gap_eV": 1.02, "gap_is_direct": false, "least_direct_gap_eV": 1.32, "density_g_per_cm3": 5.26, "volume_Å3_per_atom": 26.12, "magnetic_order": "none", "formation_energy_with_spin_orbit_eV_per_atom": -2.215, "band_gap_with_spin_orbit_eV": 1.0, "least_direct_gap_with_spin_orbit_eV": 1.23, "dimensions_of_bonding": 3, "is_polar": false, "nearest_neighbours_Å": {"Hf–S": 2.48, "Ba–S": 3.09}, "neighbours": {"Ba1": "12 S (8 at 3.48 and 4 at 3.50 Å) [BaS₁₂ cuboctahedron]", "Ba2": "9 S (1 at 3.09, 4 at 3.30 and 4 at 3.53 Å)", "Hf": "6 S (4 at 2.48, 1 at 2.50 and 1 at 2.55 Å) [HfS₆ octahedron]", "S1": "2 Hf at 2.55 Å (180° apart) and 4 Ba at 3.50 Å", "S2": "1 Hf at 2.50 Å and 5 Ba (1 at 3.09 and 4 at 3.53 Å)", "S3": "2 Hf at 2.48 Å (175° apart) and 4 Ba (2 at 3.30 and 2 at 3.48 Å)"}, "lowest_mixture_of_other_formulas": [{"formula": "BaHfS3", "space_group": "Pnma", "share_of_atoms": 0.694, "formation_energy_eV_per_atom": -2.164, "structure_is_from": "the Materials Project"}, {"formula": "Ba4HfS6", "space_group": "R-3c", "share_of_atoms": 0.306, "formation_energy_eV_per_atom": -2.35, "structure_is_by_analogy": true}], "energy_above_that_mixture_meV_per_atom": 5}, "structure": {"cell": {"a": 4.954, "c": 25.551}, "sites": [["Ba", "2a", 0, 0, 0], ["Ba", "4e", 0, 0, 0.1814], ["Hf", "4e", 0, 0, 0.4002], ["S", "2b", 0, 0, 0.5], ["S", "4e", 0, 0, 0.3024], ["S", "8g", 0, 0.5, 0.0958]], "relaxed_in": "r²SCAN+rVV10", "before_relaxation": {"source": "a calculated one from the Alexandria database", "space_group": "I4/mmm", "cell": {"a": 4.995, "c": 25.752}, "sites": [["Ba", "2a", 0, 0, 0], ["Ba", "4e", 0, 0, 0.1813], ["Hf", "4e", 0, 0, 0.4003], ["S", "2b", 0, 0, 0.5], ["S", "4e", 0, 0, 0.3029], ["S", "8g", 0, 0.5, 0.096]]}}, "notes_on_the_results": {"notes": ["Through its 12 S, Ba1 shares faces with 6 Ba and 8 Hf, and corners with 12 Ba. Through its 9 S, Ba2 shares faces with 5 Ba and 4 Hf, edges with 4 Ba, and corners with 8 Ba and 1 Hf. Through its 6 S, Hf shares faces with 8 Ba, and corners with 1 Ba and 5 Hf (Hf–S–Hf 175 to 180°).", "The relaxed crystal is itself among the listed phases, one built by analogy with a form of Ba₃Zr₂S₇.", "No moments survive from a start with parallel spins.", "The band gap is indirect, from the zone-boundary point k = (0.5, 0.5, 0) to Γ. The least direct gap lies at Γ. Here k is in the reciprocal axes of the conventional cell.", "At its size, the gap in r²SCAN+rVV10 is typically 20 to 40% too narrow, by our tests, and can be under half the real one."]}, "run_times": {"relaxation_and_ground_state": ["The learned potential PET-MAD, first guess at the structure, which DFT may not use (12 atoms): 17 s on 4 vCPUs (AMD EPYC).", "r²SCAN+rVV10 single point, 3 runs (12 atoms): from 9 s (25 k-points) to 16 s (49 k-points, spin-polarised) on 4 vCPUs (AMD EPYC), summing to 38 s.", "r²SCAN+rVV10 relaxation (12 atoms, 49 k-points, 5 steps): 16 s on 4 vCPUs (AMD EPYC).", "r²SCAN+rVV10 single point with band energies (12 atoms, 49 k-points, bands at 49 k-points): 13 s on 16 vCPUs (AMD EPYC).", "r²SCAN+rVV10 single point with band energies (12 atoms, 49 k-points, bands at 14 k-points): 13 s on 4 vCPUs (AMD EPYC).", "r²SCAN+rVV10+SOC single point with band energies (12 atoms, 25 k-points, bands at 8 k-points): 11 s on 16 vCPUs (AMD EPYC).", "Together these used 12 vCPU-minutes."]}}